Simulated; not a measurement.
{"series": "A free film of a compound in the phase wurtzite (P6₃mc) with (10-10) faces, 6 layers of cations thick, at +2% biaxial strain, bare", "what_changes": "the compound", "about": "These values are gathered from the members' own records, and the series may have further members that aren't given here. A pair of members is compared in the methods that have both. The methods disagree on it if two put it in opposite orders, each by more than any stated margin, and it's otherwise too close to tell if one is within that margin. Signs are counted likewise. A percentage is null where the mean size is within the margin. Agreement between methods doesn't show that they're right.", "quantities": [{"quantity": "the mean surface energy of its two faces, in J/m²", "methods_and_checks": ["Single points, in VASP unless another code is named, on r²SCAN+rVV10 structures that the learned potential PET-MAD searched, at 0 K with static nuclei. One-shot HSE06 is HSE06's energy and levels on r²SCAN+rVV10's orbitals, without self-consistency. r²SCAN+rVV10's bare surface energies, as means over Wulff shapes, against 17 measured on oxides, nearly all by calorimetry on powders: 28% off on average (our mark is 25%), and 7 are too large in size; the changes between them are 79% off (mark 50%), and 37 of 49 go the right way. This missed our marks. The measurements disagree too: monoclinic ZrO2 has 3.45 J/m² by its heat of solution (Radha et al., 2009), and 1.93 by that of adsorbing water (Drazin and Castro, 2015). r²SCAN+rVV10's shifts of the outer atoms, against 18 from diffraction on TiO2, Al2O3, MgO and ZnO: 64% off on average (our mark is 40%), and 12 are too large in size; 16 of 18 have the right sign. This missed our marks. A search with twice the effort, from another seed, found a lower form, by over 0.02 J/m², in 0 of 40 bare films that keep their phase. The largest gain was 0.00 J/m², or 0% of their mean surface energy. The records give the forms so found, but a film with no such start may have missed as much."], "members": [{"member": "AlN", "r²SCAN+rVV10": 2.345, "r²SCAN": 2.15, "PBEsol": 2.12, "LDA": 2.19, "one-shot HSE06": 2.065, "HSE06": 2.061}, {"member": "GaN", "r²SCAN+rVV10": 1.948, "r²SCAN": 1.731, "PBEsol": 1.633, "LDA": 1.734, "one-shot HSE06": 1.607}, {"member": "ZnO", "r²SCAN+rVV10": 1.191, "r²SCAN": 1.021, "PBEsol": 0.911, "LDA": 1.036, "one-shot HSE06": 0.914}], "agreement": {"margin": 0.02, "all methods": {"on_each_member's_sign": {"agree": 3, "disagree": 0}, "on_each_pair's_order": {"agree": 3, "disagree": 0}}, "r²SCAN against r²SCAN+rVV10": {"on_each_member's_sign": {"agree": 3, "disagree": 0}, "on_each_pair's_order": {"agree": 3, "disagree": 0}, "mean_difference": -0.194, "mean_absolute_difference_as_percent_of_the_mean_size": 10.6, "mean_absolute_difference_in_changes_between_members_as_percent_of_their_mean_size": 4.1}, "PBEsol against r²SCAN+rVV10": {"on_each_member's_sign": {"agree": 3, "disagree": 0}, "on_each_pair's_order": {"agree": 3, "disagree": 0}, "mean_difference": -0.273, "mean_absolute_difference_as_percent_of_the_mean_size": 15.0, "mean_absolute_difference_in_changes_between_members_as_percent_of_their_mean_size": 7.8}, "LDA against r²SCAN+rVV10": {"on_each_member's_sign": {"agree": 3, "disagree": 0}, "on_each_pair's_order": {"agree": 3, "disagree": 0}, "mean_difference": -0.175, "mean_absolute_difference_as_percent_of_the_mean_size": 9.6, "mean_absolute_difference_in_changes_between_members_as_percent_of_their_mean_size": 5.1}, "one-shot HSE06 against r²SCAN+rVV10": {"on_each_member's_sign": {"agree": 3, "disagree": 0}, "on_each_pair's_order": {"agree": 3, "disagree": 0}, "mean_difference": -0.299, "mean_absolute_difference_as_percent_of_the_mean_size": 16.4, "mean_absolute_difference_in_changes_between_members_as_percent_of_their_mean_size": 5.5}}}, {"quantity": "the film's energy over the compound's usual crystal, in meV per cation", "methods_and_checks": ["Single points, in VASP unless another code is named, on r²SCAN+rVV10 structures that the learned potential PET-MAD searched, at 0 K with static nuclei. One-shot HSE06 is HSE06's energy and levels on r²SCAN+rVV10's orbitals, without self-consistency. r²SCAN+rVV10's bare surface energies, as means over Wulff shapes, against 17 measured on oxides, nearly all by calorimetry on powders: 28% off on average (our mark is 25%), and 7 are too large in size; the changes between them are 79% off (mark 50%), and 37 of 49 go the right way. This missed our marks. The measurements disagree too: monoclinic ZrO2 has 3.45 J/m² by its heat of solution (Radha et al., 2009), and 1.93 by that of adsorbing water (Drazin and Castro, 2015). r²SCAN+rVV10's shifts of the outer atoms, against 18 from diffraction on TiO2, Al2O3, MgO and ZnO: 64% off on average (our mark is 40%), and 12 are too large in size; 16 of 18 have the right sign. This missed our marks. A search with twice the effort, from another seed, found a lower form, by over 0.02 J/m², in 0 of 40 bare films that keep their phase. The largest gain was 0.00 J/m², or 0% of their mean surface energy. The records give the forms so found, but a film with no such start may have missed as much."], "members": [{"member": "AlN", "r²SCAN+rVV10": 412.9, "r²SCAN": 378.0, "PBEsol": 366.3, "LDA": 391.9, "one-shot HSE06": 365.5, "HSE06": 364.8}, {"member": "GaN", "r²SCAN+rVV10": 372.5, "r²SCAN": 328.4, "PBEsol": 314.8, "LDA": 351.8, "one-shot HSE06": 311.9}, {"member": "ZnO", "r²SCAN+rVV10": 227.7, "r²SCAN": 193.8, "PBEsol": 174.6, "LDA": 210.7, "one-shot HSE06": 172.9}], "agreement": {"margin": 3.0, "all methods": {"on_each_member's_sign": {"agree": 3, "disagree": 0}, "on_each_pair's_order": {"agree": 3, "disagree": 0}}, "r²SCAN against r²SCAN+rVV10": {"on_each_member's_sign": {"agree": 3, "disagree": 0}, "on_each_pair's_order": {"agree": 3, "disagree": 0}, "mean_difference": -37.6, "mean_absolute_difference_as_percent_of_the_mean_size": 11.1, "mean_absolute_difference_in_changes_between_members_as_percent_of_their_mean_size": 5.5}, "PBEsol against r²SCAN+rVV10": {"on_each_member's_sign": {"agree": 3, "disagree": 0}, "on_each_pair's_order": {"agree": 3, "disagree": 0}, "mean_difference": -52.5, "mean_absolute_difference_as_percent_of_the_mean_size": 15.5, "mean_absolute_difference_in_changes_between_members_as_percent_of_their_mean_size": 6.0}, "LDA against r²SCAN+rVV10": {"on_each_member's_sign": {"agree": 3, "disagree": 0}, "on_each_pair's_order": {"agree": 3, "disagree": 0}, "mean_difference": -19.6, "mean_absolute_difference_as_percent_of_the_mean_size": 5.8, "mean_absolute_difference_in_changes_between_members_as_percent_of_their_mean_size": 2.2}, "one-shot HSE06 against r²SCAN+rVV10": {"on_each_member's_sign": {"agree": 3, "disagree": 0}, "on_each_pair's_order": {"agree": 3, "disagree": 0}, "mean_difference": -54.3, "mean_absolute_difference_as_percent_of_the_mean_size": 16.1, "mean_absolute_difference_in_changes_between_members_as_percent_of_their_mean_size": 7.1}}}, {"quantity": "the film's gap, in eV", "methods_and_checks": ["Single points, in VASP unless another code is named, on r²SCAN+rVV10 structures that the learned potential PET-MAD searched, at 0 K with static nuclei. One-shot HSE06 is HSE06's energy and levels on r²SCAN+rVV10's orbitals, without self-consistency. The crystals' ionisation energies in HSE06, one-shot or self-consistent, against 9 from photoemission on oxides and GaN: 7% off on average (our mark is 10%), and 3 are too large in size; the changes between them are 71% off (mark 50%), and 24 of 27 go the right way. This missed our marks. A search with twice the effort, from another seed, found a lower form, by over 0.02 J/m², in 0 of 40 bare films that keep their phase. The largest gain was 0.00 J/m², or 0% of their mean surface energy. The records give the forms so found, but a film with no such start may have missed as much. One-shot gaps are wider than self-consistent ones by 10% in TiO2, 32% in CeO2, and within 5% of them in our other compounds that had both."], "members": [{"member": "AlN", "r²SCAN+rVV10": 3.53, "one-shot HSE06": 4.24, "HSE06": 4.24}, {"member": "GaN", "r²SCAN+rVV10": 2.03, "one-shot HSE06": 2.89}, {"member": "ZnO", "r²SCAN+rVV10": 1.17, "one-shot HSE06": 2.5}], "agreement": {"margin": 0.05, "all methods": {"on_each_member's_sign": {"agree": 3, "disagree": 0}, "on_each_pair's_order": {"agree": 3, "disagree": 0}}, "one-shot HSE06 against r²SCAN+rVV10": {"on_each_member's_sign": {"agree": 3, "disagree": 0}, "on_each_pair's_order": {"agree": 3, "disagree": 0}, "mean_difference": 0.967, "mean_absolute_difference_as_percent_of_the_mean_size": 43.1, "mean_absolute_difference_in_changes_between_members_as_percent_of_their_mean_size": 26.3}}}, {"quantity": "the crystal's ionisation energy through the film's faces, as their mean, in eV", "methods_and_checks": ["Single points, in VASP unless another code is named, on r²SCAN+rVV10 structures that the learned potential PET-MAD searched, at 0 K with static nuclei. One-shot HSE06 is HSE06's energy and levels on r²SCAN+rVV10's orbitals, without self-consistency. The crystals' ionisation energies in HSE06, one-shot or self-consistent, against 9 from photoemission on oxides and GaN: 7% off on average (our mark is 10%), and 3 are too large in size; the changes between them are 71% off (mark 50%), and 24 of 27 go the right way. This missed our marks. A search with twice the effort, from another seed, found a lower form, by over 0.02 J/m², in 0 of 40 bare films that keep their phase. The largest gain was 0.00 J/m², or 0% of their mean surface energy. The records give the forms so found, but a film with no such start may have missed as much. One-shot gaps are wider than self-consistent ones by 10% in TiO2, 32% in CeO2, and within 5% of them in our other compounds that had both."], "members": [{"member": "AlN", "r²SCAN+rVV10": 6.4, "one-shot HSE06": 6.97, "HSE06": 6.85}, {"member": "GaN", "r²SCAN+rVV10": 5.93, "one-shot HSE06": 6.47}, {"member": "ZnO", "r²SCAN+rVV10": 6.14, "one-shot HSE06": 7.18}], "agreement": {"margin": 0.05, "all methods": {"on_each_member's_sign": {"agree": 3, "disagree": 0}, "on_each_pair's_order": {"agree": 2, "disagree": 1}}, "one-shot HSE06 against r²SCAN+rVV10": {"on_each_member's_sign": {"agree": 3, "disagree": 0}, "on_each_pair's_order": {"agree": 2, "disagree": 1}, "mean_difference": 0.717, "mean_absolute_difference_as_percent_of_the_mean_size": 11.6, "mean_absolute_difference_in_changes_between_members_as_percent_of_their_mean_size": 106.4}}}, {"quantity": "the mean surface stress, in N/m", "methods_and_checks": ["Single points, in VASP unless another code is named, on r²SCAN+rVV10 structures that the learned potential PET-MAD searched, at 0 K with static nuclei. One-shot HSE06 is HSE06's energy and levels on r²SCAN+rVV10's orbitals, without self-consistency. It hasn't been checked against measurements. A search with twice the effort, from another seed, found a lower form, by over 0.02 J/m², in 0 of 40 bare films that keep their phase. The largest gain was 0.00 J/m², or 0% of their mean surface energy. The records give the forms so found, but a film with no such start may have missed as much."], "members": [{"member": "AlN", "r²SCAN+rVV10": -5.18}, {"member": "GaN", "r²SCAN+rVV10": -4.39}, {"member": "ZnO", "r²SCAN+rVV10": -1.24}]}, {"quantity": "the polar shift in the film's middle, as a percentage of the crystal's", "methods_and_checks": ["Single points, in VASP unless another code is named, on r²SCAN+rVV10 structures that the learned potential PET-MAD searched, at 0 K with static nuclei. One-shot HSE06 is HSE06's energy and levels on r²SCAN+rVV10's orbitals, without self-consistency. It hasn't been checked against measurements. A search with twice the effort, from another seed, found a lower form, by over 0.02 J/m², in 0 of 40 bare films that keep their phase. The largest gain was 0.00 J/m², or 0% of their mean surface energy. The records give the forms so found, but a film with no such start may have missed as much."], "members": [{"member": "AlN", "r²SCAN+rVV10": 100.0}, {"member": "GaN", "r²SCAN+rVV10": 101.0}, {"member": "ZnO", "r²SCAN+rVV10": 100.0}]}]}